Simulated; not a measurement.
{"material": "amorphous Si₅₇Sr₂₀Ca₁₅Al₈ oxynitride with 51% N", "family": "silicate glasses and oxynitrides", "design": {"base": "Si", "second": "Al", "second_percent": 8, "third": "Sr", "third_percent": 20, "fourth": "Ca", "fourth_percent": 15, "nitrogen": 51}, "nominal_atomic_percent": {"Al": 3.5, "Ca": 6.57, "N": 28.66, "O": 27.54, "Si": 24.97, "Sr": 8.76}, "method": "One cell of this glass, which learned potentials quenched from the melt and DFT then relaxed. One cell's values scatter about the glass's. Springs kept the hot anions from pairing. So fast a quench leaves more disorder than a real glass has, and the composition may really crystallise or unmix. VASP then calculated the cells in r²SCAN+rVV10 at one k-point, without spin. A cell counts as relaxed if no force is over 0.15 eV/Å. A learned potential proposes how the ions follow a strain or a field, and directions in which it slides are pinned. That can leave one cell's modulus a fifth too high. The moduli are Voigt's averages, an upper bound. Neighbours are counted within 1.32 times the cation's usual distance to its three nearest anions, and their means are over the cations. The mean bond length averages each kind of bond's median. The formation energy is from the elements' crystals and molecules, whose runs had their own cutoff and k-meshes, with no correction. The electrons' responses are plain r²SCAN's. The spectrum is of independent electrons on a finer mesh, with the empty bands raised by HSE06's shift. Tauc's line is fitted where α is 30,000 to 200,000 per cm, and no gap is given where it ends well below the cells' lowest transitions. The index is at 633 nm, from ε∞ in a finite field, with that spectrum's dispersion.", "check_against_measurements": {"summary": "Against measurements on dense films and bulk glasses of oxides and oxynitrides, this method's mean error, and its root-mean-square error in a change, were: density 1% low and 5% (45 cases); Young's modulus 18% low and 21% (29 cases); index 1% high and 3% (34 cases); dielectric constant κ 3% low and 37% (76 cases); Tauc gap 13% low and 23% (31 cases, and 1 with no value). Over amorphous materials of all sorts, they were 1% high and 2% for 50 bond lengths, and 1% high and 13% for 53 coordination numbers. No formation energy or thermal conductivity was compared.", "properties": {"density": {"bar": "met", "least_change_taken_as_resolved": "12%"}, "Young's modulus": {"bar": "missed, with an error in a change of 21% (23% among films), against a bar of 11% and 64% for predicting no change", "least_change_taken_as_resolved": "26%"}, "refractive index": {"bar": "missed, with an error in a change of 4.1% among films, against a bar of 3.5% and 19% for predicting no change", "least_change_taken_as_resolved": "7%"}, "dielectric constant κ": {"bar": "missed, with an error in a change of 37% (45% among films), against a bar of 15% and 90% for predicting no change", "least_change_taken_as_resolved": "57%"}, "Tauc gap": {"bar": "missed, with an error in a change of 23%, against a bar of 9% and 39% for predicting no change", "least_change_taken_as_resolved": "26%"}, "mean bond length": {"bar": "missed, with an error in a change of 2.7% among films, against a bar of 2% and 22% for predicting no change", "least_change_taken_as_resolved": "4%"}, "mean coordination number": {"bar": "missed, with an error in a change of 13% (15% among films), against a bar of 10% and 69% for predicting no change", "least_change_taken_as_resolved": "17%"}}}, "atoms_in_the_cell": {"Al": 3, "Ca": 7, "N": 29, "O": 27, "Si": 25, "Sr": 9}, "density_g_per_cm3": 3.206, "youngs_modulus_gpa": 84.117, "mean_coordination": 4.818, "mean_bond_length_angstrom": 2.127, "formation_energy_ev_per_atom": -2.123, "static_dielectric_constant": 10.063, "refractive_index": 1.835, "tauc_gap_ev": 4.272, "bulk_modulus_gpa": 72.575, "shear_modulus_gpa": 32.184, "electronic_dielectric_constant": 3.266, "hse06_gap_between_levels_at_gamma_ev": 3.149, "failures": [], "structure_from_the_learned_potential": {"cubic_cell_side_angstrom": 11.177, "positions_angstrom": {"Al": [[6.098, 10.714, 1.358], [0.629, 8.082, 2.899], [8.842, 2.417, 8.131]], "Ca": [[7.721, 5.592, 7.687], [1.152, 7.015, 9.597], [5.125, 3.746, 0.085], [10.92, 4.575, 6.496], [3.314, 9.907, 6.858], [5.956, 6.915, 10.804], [10.538, 9.274, 6.421]], "N": [[5.943, 4.935, 9.144], [6.077, 3.829, 2.281], [3.999, 2.966, 8.971], [6.381, 6.564, 2.016], [8.315, 7.786, 3.701], [9.413, 6.46, 5.667], [4.656, 1.729, 3.937], [1.209, 6.159, 0.722], [7.167, 9.229, 1.543], [8.178, 9.059, 6.275], [4.88, 9.075, 9.855], [2.717, 1.104, 7.44], [2.397, 8.404, 10.984], [1.982, 0.617, 3.365], [8.508, 5.086, 3.179], [2.479, 3.432, 0.707], [4.336, 10.528, 2.133], [10.017, 3.378, 4.686], [10.516, 0.582, 4.404], [5.452, 8.366, 3.735], [6.474, 0.175, 10.708], [9.136, 1.419, 9.66], [3.809, 6.013, 0.798], [0.161, 1.896, 0.313], [6.921, 2.269, 8.606], [0.512, 2.265, 6.338], [2.634, 8.101, 2.599], [10.926, 10.491, 10.505], [6.846, 0.987, 2.353]], "O": [[2.654, 1.154, 10.367], [5.462, 8.771, 6.637], [9.144, 0.483, 0.948], [6.838, 10.304, 8.259], [5.452, 3.486, 6.735], [1.271, 3.105, 9.373], [10.872, 8.945, 1.706], [2.9, 7.93, 8.332], [9.053, 2.693, 2.279], [0.459, 9.335, 4.191], [3.674, 10.134, 4.494], [9.005, 1.639, 6.557], [7.877, 5.2, 0.441], [0.104, 0.046, 7.975], [9.406, 4.09, 8.227], [6.696, 6.804, 5.682], [7.211, 7.658, 8.523], [4.697, 0.298, 8.674], [2.262, 4.58, 7.309], [7.516, 2.488, 0.168], [7.315, 2.71, 4.313], [4.075, 6.8, 5.422], [2.18, 10.126, 9.094], [2.632, 5.229, 9.753], [1.341, 10.772, 5.932], [11.135, 8.65, 8.54], [10.944, 6.623, 3.403]], "Si": [[7.243, 5.14, 1.946], [0.842, 10.959, 4.345], [3.702, 0.38, 3.443], [5.642, 3.482, 8.366], [2.541, 3.936, 8.757], [8.174, 7.608, 5.418], [8.677, 3.497, 3.738], [7.426, 1.449, 10.028], [10.273, 1.891, 5.469], [8.093, 1.648, 1.47], [1.14, 0.895, 7.012], [6.074, 2.351, 3.163], [0.502, 10.087, 9.101], [10.228, 0.785, 10.827], [5.362, 7.732, 5.319], [2.451, 5.069, 0.32], [3.232, 8.878, 9.643], [3.985, 9.133, 3.146], [1.632, 2.393, 10.859], [3.456, 1.314, 8.907], [9.425, 6.377, 3.889], [2.583, 7.268, 1.021], [6.864, 8.011, 2.661], [5.71, 10.46, 9.489], [7.006, 8.88, 7.483]], "Sr": [[3.267, 2.877, 5.817], [4.287, 6.203, 7.711], [9.25, 8.803, 0.01], [9.118, 10.161, 3.097], [4.429, 5.711, 3.151], [9.654, 3.977, 10.778], [0.508, 2.631, 2.691], [6.614, 1.199, 6.236], [1.712, 10.485, 0.963]]}}, "structure_relaxed_by_dft": {"cubic_cell_side_angstrom": 11.17, "positions_angstrom": {"Al": [[6.091, 10.71, 1.351], [0.638, 8.092, 2.937], [8.833, 2.405, 8.123]], "Ca": [[7.718, 5.587, 7.672], [1.158, 6.983, 9.55], [5.128, 3.805, 0.078], [10.914, 4.561, 6.507], [3.317, 9.908, 6.864], [5.996, 6.916, 10.763], [10.515, 9.333, 6.426]], "N": [[5.925, 4.944, 9.123], [6.07, 3.829, 2.28], [4.018, 2.95, 9.013], [6.373, 6.56, 1.988], [8.312, 7.771, 3.684], [9.387, 6.435, 5.653], [4.659, 1.712, 3.94], [1.185, 6.15, 0.687], [7.171, 9.232, 1.532], [8.177, 9.059, 6.256], [4.883, 9.058, 9.858], [2.724, 1.129, 7.44], [2.383, 8.386, 10.965], [1.981, 0.621, 3.368], [8.505, 5.079, 3.155], [2.474, 3.418, 0.713], [4.326, 10.52, 2.126], [10.002, 3.383, 4.69], [10.508, 0.579, 4.409], [5.459, 8.37, 3.714], [6.454, 0.186, 10.705], [9.128, 1.41, 9.653], [3.791, 5.999, 0.816], [0.158, 1.882, 0.325], [6.917, 2.273, 8.601], [0.495, 2.273, 6.343], [2.618, 8.102, 2.589], [10.929, 10.472, 10.503], [6.836, 0.983, 2.359]], "O": [[2.653, 1.13, 10.368], [5.475, 8.814, 6.631], [9.135, 0.466, 0.943], [6.864, 10.299, 8.278], [5.414, 3.468, 6.732], [1.283, 3.087, 9.371], [10.878, 8.975, 1.751], [2.91, 7.916, 8.318], [9.048, 2.675, 2.288], [0.458, 9.327, 4.23], [3.663, 10.119, 4.493], [8.976, 1.627, 6.544], [7.848, 5.18, 0.412], [0.108, 0.054, 7.978], [9.4, 4.084, 8.212], [6.67, 6.819, 5.669], [7.229, 7.654, 8.505], [4.693, 0.269, 8.653], [2.282, 4.558, 7.309], [7.514, 2.483, 0.176], [7.307, 2.712, 4.316], [4.031, 6.886, 5.414], [2.19, 10.114, 9.078], [2.639, 5.214, 9.752], [1.356, 10.788, 5.937], [11.134, 8.641, 8.524], [10.953, 6.614, 3.407]], "Si": [[7.236, 5.135, 1.934], [0.846, 10.955, 4.352], [3.698, 0.375, 3.44], [5.639, 3.475, 8.366], [2.562, 3.914, 8.763], [8.169, 7.605, 5.402], [8.668, 3.498, 3.733], [7.418, 1.448, 10.024], [10.251, 1.891, 5.47], [8.087, 1.634, 1.475], [1.144, 0.913, 7.019], [6.07, 2.348, 3.164], [0.512, 10.076, 9.096], [10.222, 0.775, 10.816], [5.351, 7.776, 5.308], [2.436, 5.051, 0.327], [3.235, 8.859, 9.636], [3.979, 9.124, 3.135], [1.629, 2.373, 10.861], [3.465, 1.303, 8.911], [9.423, 6.36, 3.88], [2.564, 7.256, 1.016], [6.866, 8.003, 2.638], [5.712, 10.444, 9.49], [7.019, 8.889, 7.475]], "Sr": [[3.223, 2.872, 5.76], [4.275, 6.184, 7.669], [9.282, 8.789, 0.04], [9.11, 10.157, 3.107], [4.448, 5.726, 3.164], [9.658, 3.981, 10.769], [0.489, 2.613, 2.703], [6.566, 1.195, 6.241], [1.717, 10.47, 0.969]]}}, "run_times": ["melt and quench on the learned potential PET-MAD-S 1.6 (with VASP's single points, to correct its pressure), 6 runs (96 to 103 atoms): 6,322 to 6,825 s each on 4 vCPUs (AMD EPYC).", "r²SCAN+rVV10 relaxation in VASP, 6 runs (96 to 103 atoms): 271 to 752 s each on 16 vCPUs (AMD EPYC, Intel Xeon).", "r²SCAN response to a field in VASP, 4 runs (98 to 100 atoms): 577 to 2,194 s each on 16 vCPUs (AMD EPYC, Intel Xeon).", "r²SCAN+rVV10 force constants in VASP, 4 runs (98 to 100 atoms): 603 to 851 s each on 16 vCPUs (AMD EPYC, Intel Xeon).", "r²SCAN+rVV10 elastic constants in VASP, 6 runs (96 to 103 atoms): 775 to 1,571 s each on 16 vCPUs (AMD EPYC, Intel Xeon).", "HSE06 levels in VASP, 4 runs (98 to 100 atoms): 92 to 236 s each on 16 vCPUs (AMD EPYC, Intel Xeon).", "r²SCAN optical spectrum in VASP, 4 runs (98 to 100 atoms): 499 to 656 s each on 16 vCPUs (AMD EPYC, Intel Xeon)."]}